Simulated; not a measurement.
{"formula": "BaPd2S4", "space_group": "P2_1/m", "property": "Seebeck coefficient against doping and temperature", "of": {"carriers": "holes"}, "method": {"name": "Boltzmann equation at a constant relaxation time, on r²SCAN's bands with spin–orbit coupling", "program": "The DFT code and BoltzTraP2 26.3.1", "known_error": "In our only tests with gaps over 1 eV in r²SCAN, on three oxides and TiCoSb, whose gaps reach 2.2 eV, it fell short of all 14 measured coefficients, typically by a third."}, "notes": ["BoltzTraP2 interpolated the bands from 270 k-points that symmetry leaves distinct, and misses further points near the edges by about 1 meV.", "Each mass is that of one parabolic band with as many holes and the same conductivity or Seebeck coefficient. Those are of the holes alone, and count the undoped crystal's own among them.", "The values without an axis are for grains of all orientations side by side. In so low a symmetry the axes are the conductivity's principal ones, which are found anew at each doping and temperature.", "While one sign of carrier conducts, the coefficient depends on how the relaxation time changes with energy, and not on its length. The second set of values has scattering in proportion to the density of states, which in doped crystals missed measurements by more, nearly always falling short, and sometimes had the wrong sign.", "Doping only moves the Fermi level in the static crystal's bands, which is crude at 10²¹ per cm³. Phonon drag and polarons are left out, and whether the crystal can be so doped or so heated isn't calculated."], "caution": "Some of these results are doubtful; see the notes after them.", "structure": {"cell": {"a": 6.753, "b": 6.82, "c": 7.269, "beta": 110.05}, "sites": [["Ba", "2e", 0.285, 0.25, 0.4945], ["Pd", "2a", 0, 0, 0], ["Pd", "2e", 0.517, 0.25, 0.0109], ["S", "2e", 0.0263, 0.25, 0.7876], ["S", "2e", 0.7964, 0.25, 0.5094], ["S", "4f", 0.3675, 0.0046, 0.1443]], "relaxed_in": "r²SCAN", "starting_structure": "a calculated one from the Materials Project"}, "values": {"net_doping_per_cm3": [1e+18, 1e+19, 1e+20, 1e+21], "seebeck_coefficient_microvolt_per_K": {"300 K": [671, 473, 275, 91], "600 K": [739, 541, 343, 151], "900 K": [289, 573, 384, 190]}, "seebeck_coefficient_with_scattering_by_density_of_states_microvolt_per_K": {"300 K": [647, 449, 252, 62], "600 K": [700, 504, 306, 108], "900 K": [-400, 476, 342, 145]}, "seebeck_coefficient_by_axis_microvolt_per_K": {"best conducting": {"300 K": [667, 468, 271, 85], "600 K": [727, 529, 331, 137], "900 K": [246, 557, 368, 173]}, "second": {"300 K": [670, 472, 275, 95], "600 K": [750, 552, 355, 168], "900 K": [454, 595, 403, 211]}, "third": {"300 K": [684, 486, 288, 102], "600 K": [750, 552, 354, 157], "900 K": [196, 574, 391, 193]}}, "conductivity_over_relaxation_time_1e18_per_ohm_m_s": {"300 K": [0.014, 0.14, 1.4, 13], "600 K": [0.012, 0.12, 1.1, 10], "900 K": [0.016, 0.092, 0.91, 8.2]}, "conductivity_over_relaxation_time_by_axis_1e18_per_ohm_m_s": {"best conducting": {"300 K": [0.022, 0.22, 2.2, 19], "600 K": [0.017, 0.17, 1.7, 15], "900 K": [0.022, 0.13, 1.3, 11]}, "second": {"300 K": [0.011, 0.11, 1.1, 10], "600 K": [0.0099, 0.099, 0.98, 9.1], "900 K": [0.013, 0.085, 0.84, 7.9]}, "third": {"300 K": [0.0081, 0.081, 0.82, 8.3], "600 K": [0.0075, 0.075, 0.75, 7.0], "900 K": [0.012, 0.063, 0.62, 5.7]}}, "undoped_seebeck_coefficient_microvolt_per_K": {"600 K": -414, "900 K": -321}, "undoped_seebeck_coefficient_with_scattering_by_density_of_states_microvolt_per_K": {"600 K": -860, "900 K": -586}, "undoped_seebeck_coefficient_by_axis_microvolt_per_K": {"best conducting": {"600 K": -520, "900 K": -395}, "second": {"600 K": -362, "900 K": -312}, "third": {"600 K": -216, "900 K": -151}}, "undoped_conductivity_over_relaxation_time_1e18_per_ohm_m_s": {"600 K": 0.00032, "900 K": 0.017}, "undoped_conductivity_over_relaxation_time_by_axis_1e18_per_ohm_m_s": {"best conducting": {"600 K": 0.00051, "900 K": 0.026}, "second": {"600 K": 0.00025, "900 K": 0.013}, "third": {"600 K": 0.00021, "900 K": 0.011}}, "undoped_carriers_of_each_sign_per_cm3": {"600 K": 7400000000000000.0, "900 K": 4.4e+17}, "fermi_level_below_the_valence_band_top_eV": {"300 K": [-0.15, -0.09, -0.02, 0.07], "600 K": [-0.34, -0.22, -0.1, 0.04], "900 K": [-0.55, -0.38, -0.2, 0.0]}, "conductivity_mass_in_electron_masses": {"300 K": [2.0, 2.0, 2.0, 2.2], "600 K": [2.4, 2.4, 2.5, 2.7], "900 K": [3.1, 3.1, 3.1, 3.4]}, "seebeck_mass_in_electron_masses": {"300 K": [4.0, 4.0, 3.9, 3.2], "600 K": [3.3, 3.3, 3.3, 3.1], "900 K": [3.1, 3.1, 3.1, 2.9]}, "highest_power_factor_over_relaxation_time_1e10_W_per_m_K2_s": {"300 K": 14, "600 K": 24, "900 K": 30}, "doping_at_that_power_factor_per_cm3": {"300 K": 4e+20, "600 K": 7e+20, "900 K": 1e+21}, "seebeck_coefficient_at_that_power_factor_microvolt_per_K": {"300 K": 166, "600 K": 178, "900 K": 190}, "gap_of_these_bands_eV": 1.07}, "ground_state": {"method": "r²SCAN", "program": "dft", "energy_above_hull_meV_per_atom": 0, "magnetic_order": "none"}, "notes_on_the_results": {"notes": ["The undoped crystal's own electrons and holes change the coefficient by 10 μV/K or more up to 10¹⁸ per cm³ at 900 K, and the second set's often at heavier doping and lower temperature too. Those values hang on the gap, and on giving electrons and holes the same relaxation time. r²SCAN usually makes a gap too narrow. HSE06 gives these bands a gap of 1.78 eV.", "The bands have a gap of 1.07 eV, against a gap of 1.07 eV without spin–orbit coupling.", "Within 0.3 eV of their top, the valence bands have maxima at the zone-boundary point k = (0.5, 0, 0) (one valley), at the zone-boundary point k = (0.5, 0, 0) (one valley, 0.16 eV lower) and at the zone-boundary point k = (0.5, 0, 0) (one valley, 0.25 eV lower). Here k is in the reciprocal axes of the conventional cell. Valleys with a barrier of under 15 meV between them count as one.", "The undoped values hang on the gap, and the coefficient above all on the assumption that electrons and holes have the same relaxation time. At 600 K they hold only for a perfect crystal, since a real one's defects can outnumber so few carriers. At 600 K the coefficient can be tens of μV/K off, since the sums count no state over 18 kT from the Fermi level. At 300 K the gap is too wide for the sums to give them.", "The highest power factor is sought among the dopings of 10¹⁷ to 10²¹ per cm³ that give the coefficient the carriers' own sign, and leave the Fermi level within 0.5 eV of the gap. At 900 K it is still rising at one of those limits.", "The remaining notes are on the crystal's structure and ground state.", "At its size, the gap in r²SCAN is typically 20 to 40% too narrow, by our tests, and can be under half the real one."]}, "run_times": {"this_property": ["r²SCAN+SOC single point with band energies, 3 runs (14 atoms, 36 k-points): from 21 s (bands at 40 k-points) to 76 s (bands at 213 k-points) on 16 vCPUs (AMD EPYC), summing to 2.2 min.", "BoltzTraP2, band interpolation and Boltzmann transport (14 atoms, 14 bands, 270 irreducible k-points): 4 s on 4 vCPUs (Intel Xeon).", "BoltzTraP2, band interpolation and search for valleys (14 atoms, 14 bands, 270 irreducible k-points): 2 s on 4 vCPUs (Intel Xeon).", "Together these used 36 vCPU-minutes."]}}